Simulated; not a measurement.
{"formula": "MgNi2Sb", "space_group": "Fm-3m", "property": "electron–phonon coupling and superconductivity", "method": {"name": "Harmonic phonons and their coupling to the electrons by linear response in r²SCAN, without spin–orbit coupling, and then the isotropic Eliashberg equations, with an assumed μ* of 0.13, the conventional value (arXiv:cond-mat/9604124), which we take at the phonons' root mean square energy", "program": "dft", "known_error": "In our tests on 39 superconductors it gave 0.3 to 5.5 times the measured transition temperature, and typically 1.3 times, on 20 its λ was typically 1.5 times the value inferred from experiment, and a few metals that hardly superconduct, or don't, got transitions of up to 12 K."}, "notes": ["The mesh of phonons stands for a supercell 13 Å wide. The electrons' smearing of 0.4 eV, with which the phonons were calculated, can hide a weak charge-density wave. For the sums over the Fermi surface, the phonons and their coupling were interpolated onto a much denser mesh.", "In our test, V and two compounds of Ni got three to five times their measured transitions, and other crystals that are rich in V, Cr or Ni may too.", "Our own script gets the gap at 0 K, which is Δ and not 2Δ, from the isotropic transition by Mitrović's fit, the coherence length from that gap, and the penetration depth from λ and the plasma energy, as means over directions for a crystal without defects."], "caution": "The crystal's structure or ground state is in some doubt; see the notes after the results.", "values": {"electron_phonon_coupling_lambda": 0.57, "lambda_by_the_element_that_moves": {"Mg": 0.03, "Ni": 0.41, "Sb": 0.13}, "three_lowest_branches_share_of_lambda_percent": 69, "most_strongly_coupled_share_of_the_zone_that_gives_half_of_lambda_percent": 39, "superconducting_temperature_K": 1.3, "superconducting_temperature_at_other_mu_star_K": {"0.10": 2.0, "0.16": 0.8}, "superconducting_temperature_anisotropic_K": 1.9, "superconducting_temperature_by_mcmillans_formula_K": 1.5, "superconducting_temperature_by_allen_and_dynes_formula_K": 1.5, "superconducting_gap_meV": 0.2, "gap_spread_percent": 110, "london_penetration_depth_nm": 43, "coherence_length_nm": 440, "sommerfeld_coefficient_with_phonon_enhancement_mJ_per_K2_per_mol_of_formula_units": 5.9, "states_of_both_spins_at_fermi_level_per_eV_per_atom": 0.4, "plasma_energy_eV": 5.7, "root_mean_square_fermi_speed_1e6_m_per_s": 0.67, "coupling_weighted_logarithmic_mean_phonon_energy_meV": 9.6, "coupling_weighted_root_mean_square_phonon_energy_meV": 12, "lambda_times_mean_square_phonon_energy_meV2": 83, "phonon_energy_below_which_half_of_lambda_lies_meV": 8.7, "highest_phonon_energy_meV": 36}, "structure": {"cell": {"a": 6.111}, "sites": [["Mg", "4a", 0, 0, 0], ["Ni", "8c", 0.25, 0.25, 0.25], ["Sb", "4b", 0.5, 0.5, 0.5]], "relaxed_in": "r²SCAN", "starting_structure": "a measured one from the Crystallography Open Database"}, "ground_state": {"method": "r²SCAN", "program": "dft", "energy_above_hull_meV_per_atom": 127, "magnetic_order": "none"}, "notes_on_the_results": {"notes": ["The anisotropic transition temperature is from equations that let the gap vary over the Fermi surface, and follow the density of states away from the Fermi level. At a quarter of that temperature, the middle 90% of the states at the Fermi level have gaps of 0.10 to 0.36 meV, a spread of 107% of their mean.", "With an eighth of the points on the mesh for the Fermi surface, λ comes out within 1%, and the transition within 0.1 K. The full mesh's density of states is within 3% of the converged one. The phonons' own mesh wasn't refined. The phonons were calculated directly at none of the wavevectors that would double the primitive cell, so an instability there could be missed.", "The remaining notes are on the crystal's structure and ground state.", "Learned potentials relaxed some other structures of this formula and put them higher, and DFT didn't calculate them, so one may still be lower."]}, "run_times": {"this_property": ["r²SCAN single point (4 atoms, 6×6×6 k-mesh): 4 s on 4 vCPUs (AMD EPYC).", "r²SCAN relaxation, 2 runs (4 atoms, 4 steps): 6 s (9×9×9 k-mesh) and 14 s (15×15×15 k-mesh) on 4 vCPUs (AMD EPYC).", "r²SCAN DFPT electron–phonon coupling with its ground state, Boltzmann resistivity and Eliashberg equations (4 atoms, 9×9×9 k-mesh, 3×3×3 q-mesh, 22×22×22 fine k- and q-mesh): 5.9 min on 16 vCPUs (AMD EPYC).", "Together these used 96 vCPU-minutes."]}}